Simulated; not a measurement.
{"formula": "La2Ag4Zn3In", "space_group": "P-4m2", "property": "plasma frequency and Fermi velocity", "method": {"name": "r²SCAN", "program": "The DFT code and BoltzTraP2 26.3.1", "known_error": "In our tests on 28 metals, its plasma frequencies missed the measured ones by 13% in the median and were mostly too high, most of all in the magnets Fe and FeSn, at 1.7 and 2.6 times the measured."}, "notes": ["BoltzTraP2 interpolated the bands from 1518 irreducible k-points. The sums over the Fermi surface are at 300 K, without spin–orbit coupling. The plasma frequency is Drude's, unscreened. All electrons are taken to have one mean free path λ, which isn't calculated. Correlations that make electrons heavier are left out."], "structure": {"cell": {"a": 4.357, "c": 11.478}, "sites": [["La", "2g", 0, 0.5, 0.2435], ["Ag", "1a", 0, 0, 0], ["Ag", "1b", 0.5, 0.5, 0], ["Ag", "2g", 0, 0.5, 0.6466], ["Zn", "1c", 0.5, 0.5, 0.5], ["Zn", "2g", 0, 0.5, 0.8706], ["In", "1d", 0, 0, 0.5]], "relaxed_in": "r²SCAN", "starting_structure": "a calculated one from the Alexandria database"}, "values": {"plasma_frequency_eV": 4.75, "rms_fermi_velocity_1e5_m_per_s": 5.18, "resistivity_times_mean_free_path_1e-16_ohm_m2": 12.1, "lowest_plasma_frequency_eV": 4.1, "highest_plasma_frequency_eV": 5.04, "resistivity_times_mean_free_path_along_best_axis_1e-16_ohm_m2": 10.5, "resistivity_times_mean_free_path_along_worst_axis_1e-16_ohm_m2": 17.8}, "ground_state": {"method": "r²SCAN", "program": "dft", "energy_above_hull_meV_per_atom": 62, "magnetic_order": "none"}, "notes_on_the_results": {"notes": ["The plasma frequency is 5.04 eV in the ab plane and 4.10 along c, with a root mean square of 4.75. On their own k-mesh, these sums have 0.70 states per eV and atom at the Fermi level.", "The resistivity times λ is 10.5 × 10⁻¹⁶ Ω m² in the ab plane and 17.8 along c, with a harmonic mean of 12.1."]}, "run_times": {"this_property": ["r²SCAN single point with band energies (10 atoms, 196 k-points, bands at 45 k-points): 19 s on 4 vCPUs (AMD EPYC).", "r²SCAN single point with band energies, 9 runs (10 atoms, 196 k-points): from 8 s (bands at 105 k-points) to 38 s (bands at 759 k-points) on 16 vCPUs (AMD EPYC), summing to 4.1 min.", "BoltzTraP2, band interpolation and Boltzmann transport, 5 runs (10 atoms, 10 bands): from 5 s (45 irreducible k-points) to 19 s (1,518 irreducible k-points) on 4 vCPUs (Intel Xeon), summing to 44 s.", "Together these used 70 vCPU-minutes."]}}